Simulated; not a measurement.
{"formula": "YAg2", "space_group": "I4/mmm", "property": "relaxed structure and ground state", "method": {"name": "RPBE", "program": "dft", "in_general": "The crystal is relaxed with density functional theory in a plane-wave PAW code, using RPBE, a GGA functional, with spin. DFT starts from a learned potential's guess (PET-MAD or PET-OMat) where that lies near the starting structure, and from the starting structure too where the guess goes far. A few collinear magnetic orders are tried wherever a moment survives, and the relaxation keeps the starting symmetry unless such an order lowers it. All this is at 0 K, for perfectly ordered crystals, without zero-point energy, spin–orbit coupling, a Hubbard U or long-range dispersion forces."}, "structure": {"cell": {"a": 3.799, "c": 9.378}, "sites": [["Y", "2a", 0, 0, 0], ["Ag", "4e", 0, 0, 0.331]], "relaxed_in": "RPBE", "starting_structure": "a calculated one from the Materials Project", "before_relaxation": {"space_group": "I4/mmm", "cell": {"a": 3.72, "c": 9.217}, "sites": [["Y", "2a", 0, 0, 0], ["Ag", "4e", 0, 0, 0.3293]]}}, "values": {"volume_Å3_per_atom": 22.56, "density_g_per_cm3": 7.48, "formation_energy_eV_per_atom": -0.328, "band_gap_eV": 0.0, "magnetic_order": "none"}, "notes_on_the_results": {"notes": ["Relaxed YAg₂: space group I4/mmm, 3 atoms in the primitive cell, 22.56 Å³ per atom, 7.48 g/cm³", "Neighbours: Y has 10 Ag (2 at 3.10 and 8 at 3.12 Å). Ag has 5 Ag (4 at 3.09 and 1 at 3.17 Å) and 5 Y (1 at 3.10 and 4 at 3.12 Å). The shortest Y–Y distance is 3.80 Å.", "Formation energy: −0.328 eV per atom, from hcp Y (space group P6_3/mmc) and fcc Ag (space group Fm-3m).", "Magnetism: no moments. No lower state came from starting with parallel or opposed spins.", "Band gap (RPBE): none, so it is a metal. The density of states at the Fermi level, averaged over about 0.1 eV, is 0.43 per eV per atom."]}, "run_times": {"this_calculation": ["RPBE single point, 9 runs: from 4 s (3 atoms, 147 k-points, spin-polarised) to 10 s (6 atoms, 288 k-points, spin-polarised, light settings) on 4 vCPUs (AMD EPYC), summing to 51 s.", "RPBE relaxation, 2 runs (3 atoms): 5 s (576 k-points, 5 steps) and 13 s (3,087 k-points, 4 steps) on 4 vCPUs (AMD EPYC).", "RPBE single point with band energies (3 atoms, 864 k-points, bands at 284 k-points): 7 s on 4 vCPUs (AMD EPYC).", "Together these used 5.1 vCPU-minutes."]}}